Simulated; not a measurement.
{"formula": "Mg5ZrAg6", "space_group": "Immm", "property": "Bader charges", "method": {"name": "r²SCAN, with Bader's analysis of the density", "program": "our DFT code", "known_error": "In our tests on over 100 crystals, our DFT code's and VASP's mean charges of an element differed by 0.01 e in the median, and by about 0.3 e at most, in perchlorates, where our DFT code's match a calculation with all the electrons."}, "notes": ["Sites are numbered by element in the order of the structure's list, and are given only where an element's atoms differ by 0.05 e or more.", "A Bader charge is not an oxidation state: in a salt it's usually smaller, and in an alloy it also counts how the atoms share the space.", "Our own script averages the atoms' charges, and gives any maximum of the density on a bond between two like atoms of a non-metal or metalloid to those atoms.", "Electrons between the atoms, as in an electride, count as an atom's unless the density has a maximum there."], "structure": {"cell": {"a": 4.711, "b": 6.697, "c": 14.1}, "sites": [["Mg", "2a", 0, 0, 0], ["Mg", "4i", 0, 0, 0.3346], ["Mg", "4j", 0.5, 0, 0.1669], ["Zr", "2d", 0.5, 0, 0.5], ["Ag", "4h", 0, 0.2508, 0.5], ["Ag", "8l", 0, 0.2456, 0.1671]], "relaxed_in": "r²SCAN", "starting_structure": "a calculated one from the Alexandria database"}, "values": {"mean_charges_e": {"Mg": 1.55, "Zr": 1.43, "Ag": -1.53}, "charges_of_unlike_sites_e": {"Ag1": -1.57, "Ag2": -1.52}, "mean_basin_volumes_Å3": {"Mg": 6.4, "Zr": 15.9, "Ag": 29.1}}, "ground_state": {"method": "r²SCAN", "program": "our DFT code", "energy_above_hull_meV_per_atom": 59, "magnetic_order": "none"}, "run_times": {"this_property": ["Our DFT code, r²SCAN single point with Bader charges (12 atoms, 432 k-points): 11 s on 16 vCPUs (AMD EPYC)."]}}